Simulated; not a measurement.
{"formula": "RbBaMnO4", "space_group": "Pnma", "property": "relaxed structure and formation energy", "method": {"name": "r²SCAN+U (U = 1.7 eV on Mn)", "program": "dft", "known_error": "On oxides and halides with a U in our tests, it missed measured formation enthalpies by 0.03 eV per atom and volumes by 1% on average. Its competing phases and elements may have used any of our builds. Put on one zero, their energies agreed within 0.13 meV per atom in nine of ten, but about one magnetic run in fifty ended in another state."}, "notes": ["A learned potential took the relaxation's first steps, and DFT finished it. No distortion of lower symmetry was looked for, except any that an order of spins or orbitals brings, so the crystal may be unstable against one.", "The hull is built from a list of measured and predicted phases of these elements, in the same method. Most of those were relaxed by a learned potential and then loosely by DFT, which in a few left the potential's cell as it was.", "The energies of the metals with a U, and of O₂, F₂ and Cl₂, each have a shift that is fitted to measured formation enthalpies.", "A label such as O1 counts that element's sites, in the structure's order.", "The formation energy is relative to bcc Rb, bcc Ba, Mn's fitted energy and O₂'s fitted energy.", "Our list of phases has no other structure of this formula, so none was compared.", "In our tests on oxides, the gap in r²SCAN with a U missed measured ones by 0.5 eV on average, and was about as often too wide as too narrow.", "r²SCAN+U can choose the wrong magnetic order, or give one to a crystal that really has none."], "caution": "Some of these results are doubtful; see the notes after them.", "structure": {"cell": {"a": 7.905, "b": 5.876, "c": 10.315}, "sites": [["Rb", "4c", 0.1547, 0.25, 0.0852], ["Ba", "4c", 0.4939, 0.25, 0.8075], ["Mn", "4c", 0.2303, 0.25, 0.4165], ["O", "4c", 0.0171, 0.25, 0.4204], ["O", "4c", 0.303, 0.25, 0.5714], ["O", "8d", 0.2039, 0.5122, 0.8392]], "relaxed_in": "r²SCAN+U (U = 1.7 eV on Mn)", "before_relaxation": {"source": "a calculated one from the Materials Project", "space_group": "Pnma", "cell": {"a": 8.019, "b": 5.986, "c": 10.507}, "sites": [["Rb", "4c", 0.1554, 0.25, 0.0821], ["Ba", "4c", 0.4978, 0.25, 0.8082], ["Mn", "4c", 0.2285, 0.25, 0.4152], ["O", "4c", 0.0149, 0.25, 0.4234], ["O", "4c", 0.3051, 0.25, 0.5689], ["O", "8d", 0.2087, 0.512, 0.8367]]}}, "values": {"formation_energy_eV_per_atom": -2.236, "energy_above_hull_meV_per_atom": 0, "band_gap_eV": 2.09, "gap_is_direct": false, "least_direct_gap_eV": 2.16, "density_g_per_cm3": 4.74, "volume_Å3_per_atom": 17.11, "magnetic_order": "ferromagnetic", "kind_of_order_is_decided_in_this_method": false, "net_moment_μB_per_formula_unit": 2.0, "dimensions_of_bonding": 3, "is_polar": false, "nearest_neighbours_Å": {"Mn–O": 1.69, "Ba–O": 2.72, "Rb–O": 2.87}, "neighbours": {"Rb": "10 O at 2.87 to 3.26 Å [1 more O at 3.63 Å]", "Ba": "9 O at 2.72 to 3.16 Å", "Mn": "4 O (3 at 1.69 and 1 at 1.70 Å) [MnO₄ tetrahedron]", "O1": "1 Mn at 1.69 Å, 3 Ba (1 at 2.81 and 2 at 3.16 Å) and 1 Rb at 2.87 Å", "O2": "1 Mn at 1.70 Å, 2 Ba at 2.74 and 2.86 Å and 3 Rb (2 at 2.96 and 1 at 3.22 Å)", "O3": "1 Mn at 1.69 Å, 2 Ba at 2.72 and 2.78 Å and 3 Rb (1 at 2.99, 1 at 3.17 and 1 at 3.26 Å)"}, "shortest_distances_of_other_pairs_Å": {"Rb–Mn": 3.35, "Ba–Mn": 3.41, "Rb–Ba": 3.91}, "lowest_mixture_of_other_formulas": [{"formula": "Ba6Mn5O16", "space_group": "Cmce", "share_of_atoms": 0.551, "formation_energy_eV_per_atom": -2.586, "structure_is_from": "the Materials Project"}, {"formula": "Rb3MnO4", "space_group": "Pnma", "share_of_atoms": 0.327, "formation_energy_eV_per_atom": -1.792, "structure_is_by_analogy": true}, {"formula": "BaO2", "space_group": "I4/mmm", "share_of_atoms": 0.061, "formation_energy_eV_per_atom": -2.186, "structure_is_from": "the Materials Project"}, {"formula": "RbO2", "space_group": "I4/mmm", "share_of_atoms": 0.061, "formation_energy_eV_per_atom": -1.022, "structure_is_from": "the Materials Project"}], "energy_above_that_mixture_meV_per_atom": -30}, "notes_on_the_results": {"notes": ["The lowest orders that were compared lie within 1 meV per magnetic atom of each other, so in this method the crystal would order only below about 10 K, if at all, unless other pairs of spins couple more strongly.", "Through its 9 O, Ba shares faces with 2 Ba, edges with 2 Ba and 3 Mn, and corners with 2 Ba and 3 Mn. Through its 4 O, Mn shares edges with 3 Ba, and corners with 3 Ba. That count leaves out Rb.", "The relaxed crystal is itself among the listed phases, one from the Materials Project, and the Materials Project or the COD lists a sample in its space group.", "The magnetic order is undecided, since the lowest states are too close to rank with confidence.", "The gap depends on the order: in r²SCAN+U and on the same k-points, another state, with opposed spins and no net moment, has a gap that is 0.11 eV wider.", "Occupations of the d shells' natural orbitals, out of 1 for each spin, with U = 1.7 eV on Mn: Mn, majority 0.99 × 2, 0.49, 0.48 × 2 and minority 0.39 × 3, 0.27, 0.26.", "The electrons with a U may settle in several states, and this is the lowest that a search found in this cell.", "The band gap is indirect, from Γ to the zone-boundary point k = (0, 0.5, 0.5). Both edges of the gap belong to the majority spin. The least direct gap within one spin lies at Γ. Here k is in the reciprocal axes of the conventional cell."]}, "run_times": {"relaxation_and_ground_state": ["The learned potential PET-OMat, first guess at the structure, which DFT may not use (28 atoms): 10 s on 4 vCPUs (Intel Xeon).", "r²SCAN+U single point, 10 runs (28 atoms): from 21 s (12 k-points, spin-polarised, light settings) to 1.7 min (24 k-points, spin-polarised) on 4 vCPUs, summing to 7.5 min.", "r²SCAN+U single point, 10 runs (spin-polarised): from 14 s (28 atoms, 32 k-points, light settings) to 58 s (28 atoms, 90 k-points) on 16 vCPUs (AMD EPYC), summing to 4.4 min.", "r²SCAN+U search for the lowest filling of the orbitals, 2 runs (28 atoms, 8 k-points, spin-polarised, light settings): 30 to 41 s each on 4 vCPUs (Intel Xeon).", "r²SCAN+U relaxation (28 atoms, 24 k-points, spin-polarised, 6 steps): 2.5 min on 4 vCPUs (Intel Xeon).", "r²SCAN+U single point with band energies, 2 runs (28 atoms, 90 k-points, spin-polarised): 20 s (bands at 7 k-points) and 2.9 min (bands at 58 k-points) on 16 vCPUs.", "r²SCAN+U single point with band energies (28 atoms, 90 k-points, bands at 25 k-points, spin-polarised): 3.0 min on 4 vCPUs (Intel Xeon Platinum 8375C).", "Together these used 3.0 vCPU-hours."]}}